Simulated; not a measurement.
{"formula": "MnPt6In", "space_group": "Fm-3m", "property": "relaxed structure and formation energy", "method": {"name": "r²SCAN", "program": "our DFT code", "known_error": "On magnetic metals in our tests, it missed measured formation enthalpies by 0.08 eV per atom and volumes by 2% on average. Its competing phases and elements may have used any of our builds. Put on one zero, their energies agreed within 0.13 meV per atom in nine of ten, but about one magnetic run in fifty ended in another state."}, "notes": ["A learned potential took the relaxation's first steps, and DFT finished it. No distortion of lower symmetry was looked for, except any that an order of spins or orbitals brings, so the crystal may be unstable against one.", "The values with spin–orbit coupling rest on a further run, with no atom moved and the spins started along c. All the others leave it out. In our tests on six compounds, our DFT code and VASP differed by 0.01 eV per atom on average in the coupling's effect on the formation energy.", "The hull is built from a list of measured and predicted phases of these elements, in the same method. Most of those were relaxed by a learned potential and then loosely by DFT, which in a few left the potential's cell as it was.", "In our tests the cohesive energies of 22 transition metals missed by 0.4 eV per atom on average, and a compound carries its elements' errors in proportion.", "The states at the Fermi level are averaged over about 0.1 eV.", "The formation energy is relative to antiferromagnetic δ-Mn (lower in r²SCAN than its usual form), fcc Pt and tetragonal In.", "r²SCAN can give a metal moments that are too large, or that the real one lacks, and can choose the wrong order."], "structure": {"cell": {"a": 7.937}, "sites": [["Mn", "4a", 0, 0, 0], ["Pt", "24d", 0, 0.25, 0.25], ["In", "4b", 0.5, 0.5, 0.5]], "relaxed_in": "r²SCAN", "before_relaxation": {"source": "a calculated one, made by putting other elements into a structure from the Materials Project or the Crystallography Open Database and relaxing it with the learned potential PET-OMat", "space_group": "Fm-3m", "cell": {"a": 7.985}, "sites": [["Mn", "4a", 0, 0, 0], ["Pt", "24d", 0, 0.25, 0.25], ["In", "4b", 0.5, 0.5, 0.5]]}}, "values": {"formation_energy_eV_per_atom": -0.452, "energy_above_hull_meV_per_atom": 22, "cohesive_energy_eV_per_atom": 5.42, "band_gap_eV": 0.0, "states_at_fermi_level_per_eV_per_atom": 0.93, "unenhanced_sommerfeld_coefficient_mJ_per_K2_per_mol_of_atoms": 2.2, "density_g_per_cm3": 17.8, "volume_Å3_per_atom": 15.63, "magnetic_order": "antiferromagnetic", "kind_of_order_is_decided_in_this_method": true, "net_moment_μB_per_formula_unit": 0.0, "formation_energy_with_spin_orbit_eV_per_atom": -0.424, "band_gap_with_spin_orbit_eV": 0.0, "states_at_fermi_level_with_spin_orbit_per_eV_per_atom": 0.9, "dimensions_of_bonding": 3, "is_polar": false, "nearest_neighbours_Å": {"Mn–Pt": 2.81, "Pt–In": 2.81, "Pt–Pt": 2.81}, "neighbours": {"Mn": "12 Pt at 2.81 Å [cuboctahedron]", "Pt": "8 Pt at 2.81 Å, 2 Mn at 2.81 Å and 2 In at 2.81 Å [cuboctahedron]", "In": "12 Pt at 2.81 Å [cuboctahedron]"}, "shortest_distances_of_other_pairs_Å": {"Mn–In": 3.97}, "lowest_mixture_of_other_formulas": [{"formula": "Pt3In", "space_group": "Pm-3m", "share_of_atoms": 0.5, "formation_energy_eV_per_atom": -0.433, "structure_is_from": "the Materials Project"}, {"formula": "MnPt3", "space_group": "Pm-3m", "share_of_atoms": 0.5, "formation_energy_eV_per_atom": -0.515, "structure_is_from": "the Materials Project"}], "energy_above_that_mixture_meV_per_atom": 22}, "notes_on_the_results": {"notes": ["Another structure of this formula, one from Alexandria in space group P4/mmm, lies 17 meV per atom below the crystal. That structure has a formation energy of −0.469 eV per atom and 15.6 Å³ per atom, and is listed with 8 atoms in its primitive cell. On its own mesh of k-points, that structure's gap is zero in r²SCAN."]}, "run_times": {"relaxation_and_ground_state": ["Our DFT code, r²SCAN single point, 9 runs (spin-polarised): from 6 s (8 atoms, 7×7×7 k-mesh, light settings) to 38 s (16 atoms, 392 k-points) on 4 vCPUs, summing to 2.7 min.", "Our DFT code, r²SCAN relaxation (8 atoms, 7×7×7 k-mesh, spin-polarised, 5 steps): 24 s on 4 vCPUs (Intel Xeon Platinum 8124M).", "Our DFT code, r²SCAN single point with band energies (16 atoms, 392 k-points, bands at 108 k-points, spin-polarised): 47 s on 16 vCPUs (AMD EPYC).", "Our DFT code, r²SCAN single point with density of states (16 atoms, 72 k-points, 576-point k-mesh for the density of states, spin-polarised): 50 s on 4 vCPUs (Intel Xeon 6975P-C).", "Our DFT code, r²SCAN+SOC single point with density of states (16 atoms, 72 k-points, 576-point k-mesh for the density of states): 44 s on 16 vCPUs (AMD EPYC).", "Together these used 40 vCPU-minutes."]}}